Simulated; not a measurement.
{"formula": "Bi3ScO6", "space_group": "P2_1/c", "property": "refractive index and optical absorption", "method": {"name": "r²SCAN by independent particles, moved to HSE06's gap, without excitons, local fields, phonons or spin–orbit coupling", "program": "dft", "known_error": "In our tests on 54 crystals with direct gaps over 1.2 eV, it missed the refractive index measured below the gap by 3% on average, while Abbe numbers were about a quarter too high, and absorption near the edge was often only half the measured."}, "notes": ["If p, d or f levels of Bi form a band edge, spin–orbit coupling mixes them, which can brighten a weak or forbidden transition, though not one that parity forbids, and can shrink the spread between polarisations.", "The onsets share the error of HSE06's gap. In our tests on 56 compounds of Tl, Pb or Bi, HSE06 without spin–orbit coupling missed the measured gap by 0.5 eV on average, and was usually too wide.", "Coordinates of k are in the reciprocal axes of the conventional cell.", "The remaining notes are on the crystal's structure and ground state.", "With spin–orbit coupling a gap in r²SCAN is usually too narrow, so it needn't be nearer the real one than the gap without."], "caution": "Some of these results are doubtful; see the notes after them.", "structure": {"cell": {"a": 5.677, "b": 6.205, "c": 10, "beta": 123.83}, "sites": [["Bi", "2a", 0, 0, 0], ["Bi", "4e", 0.2321, 0.0329, 0.7446], ["Sc", "2d", 0.5, 0, 0.5], ["O", "4e", 0.1209, 0.1641, 0.4425], ["O", "4e", 0.2793, 0.6994, 0.4275], ["O", "4e", 0.4105, 0.0567, 0.2653]], "relaxed_in": "r²SCAN", "starting_structure": "a calculated one from the Alexandria database"}, "values": {"refractive_index_at_long_wavelengths": 2.44, "electronic_permittivity": 5.93, "refractive_index_at_589_nm": 2.55, "refractive_index_at_589_nm_by_polarisation": {"perpendicular to the ab plane": 2.53, "along b": 2.54, "along a": 2.57}, "birefringence_at_long_wavelengths": 0.04, "birefringence_at_589_nm": 0.042, "abbe_number": 17, "onset_of_direct_absorption_at_1_per_μm_eV": 3.63, "onset_above_band_gap_eV": 0.3, "onset_of_direct_absorption_at_10_per_μm_eV": 4.02, "direct_absorption_at_589_nm_per_μm": 0, "efficiency_of_an_ideal_solar_cell_0.5_μm_thick_by_direct_absorption_percent": 0.8}, "ground_state": {"method": "r²SCAN", "program": "dft", "energy_above_hull_meV_per_atom": 72, "magnetic_order": "none"}, "notes_on_the_results": {"notes": ["Every transition is moved up by 0.65 eV, which makes the least direct gap 3.45 eV, as in HSE06. The band gap in HSE06 is 3.34 eV, and without phonons nothing is absorbed between the two.", "The transition across r²SCAN's least direct gap, at the zone-boundary point k = (0.5, 0, 0), is weak: its Kane energy 2|p|²/m is 0.49 eV, as a mean over polarisations. The first transition at that point whose mean Kane energy is 1 eV or more lies 1.32 eV higher.", "Some polarisation reaches 1 per μm at 3.52 eV, and at 3.76 eV all of them do, a spread of 0.24 eV. The first polarisation lies at 5° from a and the last along b, 90° apart.", "Up to 10 eV, the mean ε₂, smoothed, has a peak of 9.7 at 6.2 eV.", "Spin–orbit coupling, which is left out, narrows the least direct gap by 0.38 eV, and may move the onsets by as much. A solar cell's efficiency could be far from this one.", "The remaining notes are on the crystal's structure and ground state.", "Another structure of this formula, one from Alexandria in space group R-3, lies 13 meV per atom below the crystal.", "Without spin–orbit coupling, a wide gap in r²SCAN of an oxide of Bi is typically within about 10% of the measured edge of absorption."]}, "run_times": {"this_property": ["HSE06 single point with band energies (20 atoms, 36 k-points, bands at 6 k-points): 30 s on 16 vCPUs (AMD EPYC).", "r²SCAN single point with independent-particle optics, 2 runs (20 atoms, 60 k-points): 24 s (1 k-point for the optics, 43 empty bands) and 8.5 min (72 empty bands) on 4 vCPUs (AMD EPYC).", "Together these used 44 vCPU-minutes."]}}